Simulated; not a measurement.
{"formula": "K4US5", "space_group": "I4", "property": "refractive index and optical absorption", "method": {"name": "r²SCAN+rVV10 by independent particles, moved to HSE06's gap, without excitons, local fields, phonons or spin–orbit coupling", "program": "dft", "known_error": "In our tests on 54 crystals with direct gaps over 1.2 eV, it missed the refractive index measured below the gap by 3% on average, while Abbe numbers were about a quarter too high, and absorption near the edge was often only half the measured."}, "notes": ["The onsets share the error of HSE06's gap. In our three tests on gaps that end in an empty f level, HSE06 without spin–orbit coupling lay 0 to 1.1 eV above the measured optical gap.", "Coordinates of k are in the reciprocal axes of the conventional cell.", "The remaining notes are on the crystal's structure and ground state.", "The gap in r²SCAN+rVV10 is typically 20 to 30% too narrow, by our tests.", "With spin–orbit coupling a gap in r²SCAN+rVV10 is usually too narrow, so it needn't be nearer the real one than the gap without."], "caution": "Some of these results are doubtful; see the notes after them.", "values": {"refractive_index_at_long_wavelengths": 2.13, "electronic_permittivity": 4.52, "refractive_index_at_589_nm": 2.34, "refractive_index_at_589_nm_by_polarisation": {"across c": 2.36, "along c": 2.28}, "birefringence_at_long_wavelengths": 0.095, "birefringence_at_589_nm": 0.087, "abbe_number": null, "onset_of_direct_absorption_at_1_per_μm_eV": 2.43, "onset_above_band_gap_eV": 0.24, "onset_of_direct_absorption_at_10_per_μm_eV": 2.65, "direct_absorption_at_589_nm_per_μm": 0, "efficiency_of_an_ideal_solar_cell_0.5_μm_thick_by_direct_absorption_percent": 11.3}, "structure": {"cell": {"a": 9.67, "c": 6.06}, "sites": [["K", "8c", 0.0913, 0.3046, 0], ["U", "2a", 0, 0, 0.4755], ["S", "2a", 0, 0, 0.051], ["S", "8c", 0.0832, 0.2455, 0.5011]], "relaxed_in": "r²SCAN+rVV10", "starting_structure": "a calculated one from the Alexandria database"}, "ground_state": {"method": "r²SCAN+rVV10", "program": "dft", "energy_above_hull_meV_per_atom": 62, "magnetic_order": "none"}, "notes_on_the_results": {"notes": ["Every transition is moved up by 1.18 eV, which makes the least direct gap 2.31 eV, as in HSE06. The band gap in HSE06 is 2.19 eV, and without phonons nothing is absorbed between the two.", "The transition across r²SCAN+rVV10's least direct gap, at the zone-boundary point k = (1, 0, 0), is forbidden or nearly so: its Kane energy 2|p|²/m is under 0.01 eV. No transition at that point up to 3.0 eV higher has a mean Kane energy of 1 eV.", "Some polarisation reaches 1 per μm at 2.42 eV, and at 2.57 eV all of them do, a spread of 0.15 eV. By axis, it is first reached at 2.42 eV across c and 2.57 eV along c. In between, the strongest absorption falls back to 0.17 per μm, at 2.52 eV.", "Up to 9 eV, the mean ε₂, smoothed by 0.1 eV, has 5 peaks, of which the lowest in energy and the most prominent are 3.4 at 3.0 eV, 4.6 at 3.5 eV, 5.8 at 5.7 eV and 4.2 at 6.6 eV.", "The mean index rises by 0.4605 from 656 to 486 nm, for an Abbe number of 2.9, which doesn't count, since the crystal absorbs at or near those wavelengths.", "Sunlight (AM1.5G) offers 10.8 mA/cm² above the band gap of 2.19 eV, of which a film 500 nm thick on a mirror, with no reflection at its front, absorbs 6.5 by direct transitions. With only the radiative loss of a perfect absorber with that gap, a film's efficiency would be 11.3%. That is as uncertain as the absorption near the edge.", "The shift exceeds the gap that it corrects, so the strength of the absorption near the edge is uncertain. With an empty 5f shell, the real absorption can begin far under HSE06's gap. UO₃'s begins about 1 eV under it (Wei et al., Chem. Sci. 16, 6744, 2025), and uranyl salts absorb from 2.5 eV (Skrodzki et al., Sci. Rep. 8, 11629, 2018), though our HSE06 gives UO₂F₂ a gap of 5.0 eV. If p, d or f levels of uranium form a band edge, spin–orbit coupling mixes them, which can brighten a weak or forbidden transition, though not one that parity forbids, and can shrink the spread between polarisations. r²SCAN+rVV10 misplaces the f levels of uranium, so the transitions from or to them are unreliable.", "Spin–orbit coupling, which is left out, narrows the least direct gap by 0.39 eV, and may move the onsets by as much. The absorption at 589 nm could then be much stronger. A solar cell's efficiency could be far from this one."]}, "run_times": {"this_property": ["HSE06 single point with band energies (10 atoms, 81 k-points, bands at 4 k-points): 3.2 min on 16 vCPUs (Intel Xeon).", "r²SCAN+rVV10 single point with independent-particle optics (10 atoms, 81 k-points, 103 bands, k·p interpolation between the k-points): 63 s on 4 vCPUs (Intel Xeon).", "r²SCAN+rVV10 single point with independent-particle optics (10 atoms, 81 k-points, 1 k-point for the optics, 28 empty bands): 77 s on 4 vCPUs (Intel Xeon).", "Together these used 61 vCPU-minutes."]}}